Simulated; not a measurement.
{"formula": "TiTaC2", "space_group": "R-3m", "property": "vacancy", "of": {"defect": "C vacancy", "charge": 0}, "method": {"name": "r²SCAN supercell, relaxed in a fixed cell", "program": "dft", "known_error": "In 25 pure metals the vacancy's energy was 0.3 eV from the measured one on average and up to 1.1 eV off; no alloy or metallic compound was checked, and of magnetic compounds only two oxides, whose O vacancies were 0.3 and 0.9 eV too high."}, "notes": ["It is in a supercell of 60 atoms that repeats every 9.3 Å.", "In the compound the chemical potential of C is at most its element's, and wherever it is lower, the vacancy costs less by as much.", "The values leave out spin–orbit coupling."], "caution": "The crystal's structure or ground state is in some doubt; see the notes after the results.", "values": {"formation_energy_with_its_atom_put_in_its_element_eV": 0.73, "the_same_with_no_atom_moved_eV": 1.35, "element_as": "graphite (space group P6_3/mmc)", "change_of_net_moment_muB": 0.0}, "structure": {"cell": {"a": 3.114, "c": 15.209}, "sites": [["Ti", "3a", 0, 0, 0], ["Ta", "3b", 0, 0, 0.5], ["C", "6c", 0, 0, 0.251]], "relaxed_in": "r²SCAN", "starting_structure": "a calculated one from the Materials Project"}, "ground_state": {"method": "r²SCAN", "program": "dft", "energy_above_hull_meV_per_atom": 10, "magnetic_order": "none"}, "notes_on_the_results": {"notes": ["Relaxing moves the nearest atoms: 3 Ti by 0.12 Å outwards; 3 Ta by 0.09 Å outwards.", "A learned potential (PET-OMat) gave DFT its first guess, and found no other low minimum by pushing the atoms around this vacancy.", "The remaining notes are on the crystal's structure and ground state.", "The crystal lies 10 meV per atom above another structure of this formula, one from our own calculations in space group I4_1/amd."]}, "run_times": {"this_property": ["The learned potential PET-OMat, relaxations of a supercell with a vacancy (59 atoms, 1 defect position): 19 s on 16 vCPUs (Intel Xeon).", "r²SCAN relaxation in a fixed cell, 2 runs (3×3×3 k-mesh, 4 steps): 35 s (59 atoms) and 37 s (60 atoms) on 16 vCPUs (AMD EPYC).", "r²SCAN single point (59 atoms, 3×3×3 k-mesh, spin-polarised): 5 s on one H100 GPU.", "r²SCAN single point, 3 runs (59 atoms): from 37 s (3×3×3 k-mesh) to 2.9 min (216 k-points) on 16 vCPUs, summing to 4.4 min.", "r²SCAN single point, 2 runs (4 atoms): 5 s (405 k-points) and 22 s (3,240 k-points) on 4 vCPUs (Intel Xeon 6975P-C).", "Together these used 96 vCPU-minutes and 5 s of an H100.", "Its runs, timed or not, include those on the perfect crystal, but not any shared ones behind its element's energy."]}}